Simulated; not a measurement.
{"formula": "Mg2SiS4", "space_group": "Pnma", "property": "Bader charges", "method": {"name": "r²SCAN, with Bader's analysis of the density", "program": "our DFT code", "known_error": "In our tests on over 100 crystals, our DFT code's and VASP's mean charges of an element differed by 0.01 e in the median, and by about 0.3 e at most, in perchlorates, where our DFT code's match a calculation with all the electrons."}, "notes": ["A Bader charge is not an oxidation state: in a salt it's usually smaller, and in an alloy it also counts how the atoms share the space.", "Our own script averages the atoms' charges, and gives any maximum of the density on a bond between two like atoms of a non-metal or metalloid to those atoms.", "The remaining notes are on the crystal's structure and ground state.", "The gap in r²SCAN is typically 20 to 30% too narrow, by our tests."], "values": {"mean_charges_e": {"Mg": 1.71, "Si": 2.71, "S": -1.53}, "mean_basin_volumes_Å3": {"Mg": 5.8, "Si": 5.7, "S": 30.7}}, "structure": {"cell": {"a": 12.722, "b": 7.434, "c": 5.926}, "sites": [["Mg", "4a", 0, 0, 0], ["Mg", "4c", 0.2312, 0.25, 0.4927], ["Si", "4c", 0.4105, 0.25, 0.9059], ["S", "4c", 0.065, 0.25, 0.739], ["S", "4c", 0.4078, 0.25, 0.2611], ["S", "8d", 0.1661, 0.5242, 0.2533]], "relaxed_in": "r²SCAN", "starting_structure": "a calculated one from the Materials Project"}, "ground_state": {"method": "r²SCAN", "program": "our DFT code", "energy_above_hull_meV_per_atom": 0, "magnetic_order": "none"}, "run_times": {"this_property": ["Our DFT code, r²SCAN single point with Bader charges (28 atoms, 105 k-points): 25 s on 16 vCPUs (AMD EPYC)."]}}